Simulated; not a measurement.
{"formula": "MgSnO3", "space_group": "R-3", "property": "point defect", "of": {"defect": "interstitial O"}, "method": {"name": "HSE06 supercell at one k-point, with the atoms held where r²SCAN left them after a search in PBEsol, and corrected for its size", "program": "VASP 6.6.1, with our DFT code for the band gap and the permittivities, and pydefect 0.10.1 for the correction", "known_error": "This sort of defect wasn't checked systematically, but donors' levels deeper than 0.1 eV were 0.3 eV from measured ones on average, and anion vacancies' 0.5 eV."}, "notes": ["Charges from +2 to −2 were calculated, in a supercell of 80 atoms whose images lie 10.5 Å apart. There, at one mean-value k-point, away from Γ, VASP relaxed 20 defect structures with PBEsol, and then, with r²SCAN, the best at each charge that the defect held. A relaxation stops, often at its first step in the second functional, once it is predicted to gain under 4 meV more in the first or 8 meV in the second, and that gain is counted. One that runs out of steps may have up to 50 meV left. The size correction (after Kumagai and Oba) uses a static permittivity of 9.7 to 10.4 by axis.", "Each charge's spin was chosen at a k-point that splits degenerate levels, and in PBEsol unless another came close there, so a higher one may be the true one. Only its likeliest places were calculated, so a lower one may have been missed. Only the nearest neighbours are listed, so longer bonds may be left out.", "The remaining notes are on the crystal's structure and ground state.", "The gap in r²SCAN is typically 20 to 30% too narrow, by our tests."], "caution": "Some of these results are doubtful; see the notes after them.", "structure": {"cell": {"a": 5.265, "c": 14.102}, "sites": [["Mg", "6c", 0, 0, 0.1435], ["Sn", "6c", 0, 0, 0.3523], ["O", "18f", 0.0056, 0.3031, 0.2512]], "relaxed_in": "r²SCAN", "starting_structure": "a calculated one from the Materials Project"}, "values": {"host_band_gap_eV": 4.51, "stable_charges": [2, 1, 0, -2], "transition_levels": [{"charges": "+2/+1", "above_valence_band_eV": 0.34, "below_conduction_band_eV": 4.17}, {"charges": "+1/0", "above_valence_band_eV": 1.07, "below_conduction_band_eV": 3.44}, {"charges": "0/-2", "above_valence_band_eV": 3.49, "below_conduction_band_eV": 1.02}]}, "ground_state": {"method": "r²SCAN", "program": "our DFT code", "energy_above_hull_meV_per_atom": 9, "magnetic_order": "none"}, "notes_on_the_results": {"notes": ["VASP then ran HSE06 on five of the defect's structures and on the perfect cell, with the atoms held. Those are the states that were stable in r²SCAN or might become so, and the hybrid hasn't tested any other charge. The valence-band top is the perfect cell's highest level, moved by r²SCAN's step from its k-point to the true top, and the gap of 4.5 eV is HSE06's by our DFT code. These values leave out spin–orbit coupling, which hardly changes the ground state's gap.", "As the Fermi level rises through the gap, the defect's charge goes from +2 to +1, then 0, then −2. (+2/+1) lies 0.34 eV above the valence-band top and 4.17 eV below the conduction-band bottom. (+1/0) lies 1.07 eV above the valence-band top and 3.44 eV below the conduction-band bottom. (0/−2) lies 3.49 eV above the valence-band top and 1.02 eV below the conduction-band bottom. It takes more than one electron at once (negative U), and there the charge −1 lies 0.34 eV higher.", "Counting from the valence-band top, the study from r²SCAN's energies, in the same gap, has (+2/+1) at 0.56 eV; (+1/0) at 1.19 eV; (0/−2) at 3.43 eV.", "At a charge of −2, it has 2 Sn at 2.03 to 2.11 Å, 2 Mg at 2.05 to 2.22 Å and 3 O at 2.37 to 2.47 Å, and one O atom has moved 1.3 Å away from it. At a charge of 0, it has 1 O at 1.53 Å, and one O atom has moved 0.8 Å away from it. At a charge of +1, with one unpaired electron and 74% of the atoms' spin on two O, it has 1 O at 1.41 Å. At a charge of +2, with two unpaired electrons and 80% of the atoms' spin on three O, it has 1 O at 1.35 Å.", "At a charge of +2, HSE06 leaves a force of 1.5 eV/Å, net of any in the perfect cell, on an atom, so that state might gain up to some tenths of an eV by relaxing.", "In the study in r²SCAN, the last hole at a charge of +2 is bound hardly more deeply, if at all, than one that traps itself in the perfect crystal, which gains 0.67 eV with its self-interaction avoided. So it may belong or pass to the host, and that charge may not be stable. HSE06 often makes so wide a gap too narrow, by a few tenths of an eV or, in the widest, by over 2 eV, so levels may lie further from one edge or both than is given, and one just inside the true gap may be missed."]}, "run_times": {"this_property": ["Our DFT code, r²SCAN single point (10 atoms, 98 k-points): 7 s on 4 vCPUs (Intel Xeon Platinum 8259CL).", "Our DFT code, HSE06 single point with band energies (10 atoms, 4×4×4 k-mesh, bands at 2 k-points): 11 s on 16 vCPUs (AMD EPYC).", "Our DFT code, r²SCAN single point with band energies (10 atoms, 196 k-points, bands at 4 k-points): 7 s on 4 vCPUs (Intel Xeon Platinum 8488C).", "Our DFT code, r²SCAN DFPT Γ-point phonons, permittivity and Born charges with their ground state (10 atoms, 98 k-points, further k-points of its own for the field's response): 9 s on 16 vCPUs (AMD EPYC).", "pydefect, finite-size charge corrections, 21 runs: 2 to 4 s each on 4 vCPUs (AMD EPYC), summing to 54 s.", "Its runs, timed or not, include those on the perfect crystal, and the semilocal search for the defect's structures."]}}